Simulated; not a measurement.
{"fragment": "CH3CHI", "formula": "C2H4I", "covered_by": "hfac*, 2 in the cell, or 1.3 a nm²", "abbreviations": {"hfac": "hexafluoroacetylacetonate, C5HO2F6"}, "face": "Rh(111)", "about": "Part of a network of reactions for the thermal atomic layer deposition of Rh on itself. The slab was cut from the crystal at rev-vdW-DF2's lattice (a = 3.811 Å), and is 6.6 Å thick, with its lowest 50% of atoms held. In rev-vdW-DF2's tests of this slab with Cl, CO and an adatom, a finer k-mesh than the energies' moved an energy of adsorption by up to 0.01 eV (0.6%), a wider cell (where the site was the same) by 0.04 eV (2.1%), and more held layers by 0.06 eV (3.0%), where the percentages are of those energies' mean size. The clean slab has no moment in rev-vdW-DF2, but r²SCAN+rVV10 has a magnetic state that is 3 meV an atom lower, which isn't used.", "method": "Plane-wave PAW DFT in our DFT code. rev-vdW-DF2 made the structures and vibrations, from starts that learned potentials proposed, and r²SCAN+rVV10, optB88-vdW and RPBE are single points on those structures. optB88-vdW is close kin to rev-vdW-DF2, so their agreement shows little. RPBE has no dispersion, so it binds large fragments too weakly, to the slab and to each other. A star marks what is adsorbed. Energies are electronic, with no zero-point energy unless they say so. PET-MAD ran with D3 dispersion. The slab is Rh100, with its lowest 50 atoms held, in a cell of 1.57 nm² by 25 Å, with a dipole correction. Its k-mesh is 2×2 shifted for structures and 3×3 for energies, which are extrapolated from a Gaussian smearing of 0.2 eV. Each energy had a search for lower electronic states. rev-vdW-DF2's also tested for a magnet, and the other methods have spin only where it found one. In a bond or a structure the slab's atoms are marked (s) and the layer's (l), and z is from the slab's highest atom under the layer alone. Atoms count as bonded within 1.22 times the sum of their covalent radii plus 0.1 Å, and hollows of different stacking aren't told apart. Wavenumbers are with the slab held still, so by the reduced mass the stretch of a bond to one of its atoms is too low, by up to about half where that atom is much the lighter. The layer is held still too, so the stretch of a heavy atom's bond to one of its light atoms can be several times too low. The layer's copies are spectators, and whatever the equation names is added to them. Every structure has that same count, which stay whole on the slab but are arranged anew, and its energy is taken against the layer alone, as its own search arranged it, which needn't be the lowest way. What is added can squeeze the spectators into the rest of a small cell, which can cost more than on a wide face at this coverage. Only a metal atom that is added, bare or in a complex, may bond to spectators, and not if one of its ligands is their like. Any other bond to one counts as another species, and so as another step. Whether such a layer would form, or last at a process's temperature, isn't tested here.", "the_layer_alone_in_rev-vdW-DF2": {"copies_by_their_bonds": {"C to 1 Rh (×3); O to 1 Rh; O to 2 Rh": 2}}, "known_errors": ["Against 9 binding energies of H, O and small molecules on Ru, Rh and Ir, derived from measurements, the mean absolute error was 0.33 eV (29% of the mean size) in rev-vdW-DF2, 0.49 (43%) in r²SCAN+rVV10, 0.33 (29%) in optB88-vdW and 0.29 (25%) in RPBE. In rev-vdW-DF2, all of them were too strong. RPBE's error is mostly that of NH₃ and two alkanes, which it binds too weakly or not at all. In rev-vdW-DF2, 7 differences between them of over 0.2 eV (0.61 on average) were 25% off, and 100% had the right sign. So rev-vdW-DF2 missed our pass mark (0.2 eV and 25%, with differences under 50% off and 85% right in sign). Trends between faces are barely tested. No measured case had a halogen, a precursor or a large ligand, or was on Mo or a compound.", "That check is of clean faces. Among spectators only two values were checked, water's binding among O on Ru and CO's barrier to burning among O on Rh (with 0.44 of a layer, against the measured 0.5), and the mean absolute error was 0.18 eV (20% of the mean size) in rev-vdW-DF2, 0.33 (37%) in r²SCAN+rVV10, 0.18 (21%) in optB88-vdW and 0.27 (30%) in RPBE. These are too few for a pass.", "A lower arrangement may exist. A fragment that is no step's reactant has seldom had such a start.", "Of 161 random states and tops on covered faces, a search twice as long from another seed found one lower by over 0.1 eV for 29 (18%), by 1.12 eV at most, and only a higher one for 25. It found one for 1 of the 2 that had none.", "In 14 random cases with no spin in the narrower cells, VASP's r²SCAN+rVV10 gave the saddles' heights over their two ends within 0.008 eV of this program's on average (1.0% of their mean size), and 0.04 eV at worst."], "search": "The learned potential PET-MAD relaxed 56 starts, and then 32 changes to the lowest. Some were set aside, as it broke up (44 starts). Another learned potential relaxed the lowest again. DFT relaxed 4 of the proposed structures.", "reaction": "2 CH4(g) + HI(g) → CH3CHI* + 2.5 H2(g)", "its_energy_eV": {"covered": {"rev-vdW-DF2": 0.07, "r²SCAN+rVV10": -0.01, "optB88-vdW": 0.02, "RPBE": 1.61, "range": "1.62 eV, 379% of their mean size (0.08 eV without RPBE)", "signs": "too near zero to tell"}}, "in_rev-vdW-DF2": {"bonded": "C to 1 Rh; I to 3 Rh", "bonds_to_the_slab_Å": {"C5–Rh(s)": [2.02], "I7–Rh(s)": [2.67, 2.67, 3.2]}, "own_bonds_Å": {"C1–H2": 1.1, "C1–H3": 1.11, "C1–H4": 1.1, "C1–C5": 1.51, "C5–H6": 1.1, "C5–I7": 2.29}, "bader_charge_e": 0.2, "bader_charges_e": {"C1": 0.02, "H2": 0.02, "H3": 0.03, "H4": 0.01, "C5": -0.22, "H6": 0.05, "I7": 0.28}, "work_function_eV": {"the_layer_alone": 5.93, "with_it": 5.44}, "wavenumbers_cm-1": "60 65 73 117 185 253 261 337 465 901 906 979 1033 1195 1338 1394 1409 2888 2946 2958 2973", "to_the_nearest_spectators_Å": ["I7–O(l) 3.20", "I7–O(l) 3.95"], "structure_Å": "C1 0.00 0.00 2.75; H2 -0.11 0.23 3.82; H3 -0.03 -1.10 2.63; H4 1.00 0.34 2.41; C5 -1.12 0.58 1.92; H6 -2.12 0.38 2.33; I7 -1.09 2.86 2.11; Rh(s) -1.08 0.55 -0.10; Rh(s) -2.45 2.95 -0.18; Rh(s) 0.25 2.93 -0.20; O(l) -1.06 6.05 1.81; O(l) 2.58 4.18 1.48"}, "notes": ["So that value says nothing of the layer's effect, and isn't given."], "run_times": ["a search for a fragment's layers with the learned potential PET-MAD (184 atoms): 4,902 s on 16 vCPUs (AMD EPYC).", "anneals by molecular dynamics, and relaxations with a learned potential, and not DFT (128 atoms): 99 s on one shared H100.", "relaxations with a learned potential, and not DFT, 2 runs (128 to 135 atoms): 2 to 3 s each on one shared H100.", "rev-vdW-DF2 relaxation of a slab in our DFT code, 8 runs (128 to 135 atoms): 261 to 841 s each on 16 vCPUs (AMD EPYC, Intel Xeon).", "rev-vdW-DF2 single point on a slab in our DFT code, with a search for lower electronic states, 5 runs (128 to 135 atoms): 104 to 3,728 s each on 16 vCPUs (AMD EPYC, Intel Xeon).", "a search for a fragment's poses with the learned potential PET-MAD (107 atoms): 432 s on 16 vCPUs (AMD EPYC).", "a search for a fragment's poses among spectators with the learned potential PET-MAD (135 atoms): 1,160 s on 16 vCPUs (Intel Xeon).", "r²SCAN+rVV10 single point on a slab in our DFT code, with a search for lower electronic states, 2 runs (128 to 135 atoms): 762 to 931 s each on 16 vCPUs (Intel Xeon).", "optB88-vdW single point on a slab in our DFT code, with a search for lower electronic states, 2 runs (128 to 135 atoms): 120 to 548 s each on 16 vCPUs (AMD EPYC, Intel Xeon).", "RPBE single point on a slab in our DFT code, with a search for lower electronic states, 2 runs (128 to 135 atoms): 91 to 124 s each on 16 vCPUs (AMD EPYC).", "rev-vdW-DF2 force constants of an adsorbate by finite differences in our DFT code, 2 runs (135 atoms): 773 to 3,044 s each on 16 vCPUs (AMD EPYC, Intel Xeon)."]}